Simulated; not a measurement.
{"formula": "SrPt2Sn2", "space_group": "P4/nmm", "property": "Mössbauer parameters", "of": {"nucleus": "119Sn"}, "method": {"name": "r²SCAN", "program": "dft", "known_error": "In our tests its isomer shifts missed 27 measured ones by 0.12 mm/s on average, and its splittings were typically a quarter off, and too large for tin(II)."}, "notes": ["The parameters are for atoms at rest. Velocities are for the γ ray of 23.87 keV. The splitting has the sign of eQVzz, for the excited level's tabulated quadrupole moment Q of −132 mb (Stone, IAEA, INDC(NDS)-0833, 2021). A site's number counts its element's sites in the structure's order.", "The isomer shift is against CaSnO₃ or SnO₂, from the density at the nucleus by a straight line that is fitted to the measured shifts of 27 sites. How well it ranks similar crystals hasn't been tested.", "Spin–orbit coupling is left out, which can move the gradients at and beside Pt and Sn. In our tests it moved some heavy elements' by next to nothing, and Bi's in Bi₂Se₃ by over half."], "caution": "The crystal's structure or ground state is in some doubt; see the notes after the results.", "structure": {"origin_choice": 2, "cell": {"a": 4.666, "c": 10.645}, "sites": [["Sr", "2c", 0.25, 0.25, 0.2438], ["Pt", "2a", 0.75, 0.25, 0], ["Pt", "2c", 0.25, 0.25, 0.6271], ["Sn", "2b", 0.75, 0.25, 0.5], ["Sn", "2c", 0.25, 0.25, 0.8767]], "relaxed_in": "r²SCAN", "starting_structure": "a calculated one from the Open Quantum Materials Database"}, "values": {"sites": {"Sn1": {"isomer_shift_mm_per_s": 1.7, "quadrupole_splitting_mm_per_s": 0.83, "Vzz_1e21_V_per_m2": -10.0, "asymmetry": 0, "Vzz_axis": "along c"}, "Sn2": {"isomer_shift_mm_per_s": 1.68, "quadrupole_splitting_mm_per_s": 0.2, "Vzz_1e21_V_per_m2": -2.41, "asymmetry": 0, "Vzz_axis": "along c (towards a neighbouring Pt)"}}, "mean_isomer_shift_mm_per_s": 1.69}, "ground_state": {"method": "r²SCAN", "program": "dft", "energy_above_hull_meV_per_atom": 11, "magnetic_order": "none"}, "notes_on_the_results": {"notes": ["By Löwdin's projections, Sn1's valence shell holds 1.37 s and 2.72 p electrons, of which the p orbital along the axis of Vzz holds 1.02 electrons, and the two across it 0.85 each on average; Sn2's valence shell holds 1.38 s and 2.78 p electrons, of which the p orbital along the axis of Vzz holds 0.93 electrons, and the two across it 0.93 each on average. These counts move charge from anions to cations, so they compare only between sites with like neighbours, and to about 0.03 electron. In our tests an imbalance of under 0.2 electron followed the gradient poorly. In a few test crystals an s electron was worth about +3.6 mm/s of shift, and a p electron −0.4.", "The remaining notes are on the crystal's structure and ground state.", "The crystal lies 11 meV per atom above another structure of this formula, one from OQMD in space group P2_1/m."]}, "run_times": {"this_property": ["r²SCAN single point with electric field gradients (10 atoms, 1,690 k-points): 16 s on 16 vCPUs (AMD EPYC).", "r²SCAN single point with electric field gradients (10 atoms, 784 k-points): 30 s on 4 vCPUs (AMD EPYC).", "r²SCAN single point (10 atoms, 384 k-points): 26 s on 4 vCPUs (AMD EPYC).", "Together these used 8.0 vCPU-minutes."]}}